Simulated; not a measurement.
{"subject": "BAs with Si on 6.25% of the As sites (2.3×10²¹ cm⁻³)", "series": ["Dopants on 6.25% of the As sites of BAs (2.3×10²¹ cm⁻³)", "Si on As in BAs"], "host": {"name": "BAs", "space_group": "F-43m", "conventional_vectors_ang": {"a": [4.784, 0.0, 0.0], "b": [0.0, 4.784, 0.0], "c": [0.0, 0.0, 4.784]}, "about": "Its lattice was relaxed beforehand in our DFT code, with r²SCAN.", "conduction_edge_at": "0.80 of the way from Γ to X", "valence_edge_at": "Γ"}, "cell": {"about": "One neutral dopant in a periodic cell with the undoped lattice, so the dopants form an ordered array, all of them substitutional, with no pairs, clusters or compensating defects. It doesn't show whether so much can be dissolved, or how much of it would be active in a real sample. In particular, one neutral dopant can't form a negative DX centre by taking another's electron.", "formula": "B16As15Si", "nearest_dopants_apart_ang": 8.3, "vectors_ang": [[-4.784, 4.784, 4.784], [4.784, -4.784, 4.784], [4.784, 4.784, -4.784]]}, "structure": {"method": "r²SCAN in VASP 6.6.1 (our patched build), on a k-mesh of 4×4×4, shifted off Γ, with our own optimiser. PBEsol first relaxed 6 starts with no symmetry in a cell of 64 atoms: the dopant on its site, with its neighbours moved out or in, with a bond broken in either of two ways, and shaken. r²SCAN then relaxed the lowest few there, each with the symmetry that it nearly had, and the best once more with no symmetry and a bond stretched. The lowest, and up to three others that might be lower at this concentration, were then relaxed in this cell. A form with less symmetry is taken only if it's lower by about 0.03 eV. In r²SCAN, a dopant whose valence differs from the replaced atom's began with a moment, and unless one is given lost it, or was lower without it. A hybrid's own relaxation, which wasn't run, might trap a carrier that this leaves free.", "site": "As site, beside 4 B", "point_group": "-43m", "keeps_the_site's_symmetry": true, "dopant's_move_ang": 0.0, "bonds_ang": ["B 2.039", "B 2.039", "B 2.039", "B 2.039"], "the_replaced_atom's_bonds_ang": ["B 2.072", "B 2.072", "B 2.072", "B 2.072"], "atoms_near_the_dopant_ang": ["Si 0.000 0.000 0.000", "B -1.177 -1.177 -1.177", "B 1.177 1.177 -1.177", "B 1.177 -1.177 1.177", "B -1.177 1.177 1.177", "As 0.006 -2.385 2.385", "As 0.006 2.385 -2.385", "As -2.385 0.006 2.385", "As 2.385 2.385 -0.007", "As 2.385 -0.006 2.385", "As -2.385 2.385 0.007", "As -0.007 2.385 2.385", "As -0.007 -2.385 -2.385", "As 2.385 0.006 -2.385", "As 2.385 -2.385 0.007", "As -2.385 -0.007 -2.385", "As -2.385 -2.385 -0.006", "B 1.196 -1.196 -3.586", "B 1.196 -3.587 -1.196", "B 1.196 3.587 1.196", "B 1.196 1.196 3.587", "B -1.196 -3.587 1.196", "B 3.586 -1.196 -1.196", "B -1.196 1.196 -3.587", "B -3.587 -1.196 1.196", "B -3.587 1.196 -1.196", "B -1.196 3.587 -1.196", "B -1.196 -1.196 3.587", "B 3.586 1.196 1.196"]}, "lattice_strain": {"method": "r²SCAN in VASP 6.6.1 (our patched build): the doped cell's stress, less the undoped cell's and corrected for the plane waves' cutoff and the forces left on its atoms, over the host's stiffness. This is the strain that would free the cell, to first order, averaged over the dopant's orientations. It includes the free carriers' own effect. The bands below are at the undoped lattice, and the gap's further change is the undoped host's under this strain, in r²SCAN.", "known_error": "Against measured lattices, for 17 dopants in Si, Ge, diamond, GaAs, GaSb and two oxides, the median error in the strain over the dopants' density was 0.25 Å³, or 9%, with every sign right, which passed our check. In those oxides, Nb's in SrTiO₃ was 1% too large, and Sn's in In₂O₃ 37% too small. It has no layered host.", "mean_linear_strain_percent": -0.16, "linear_strain_over_the_dopants'_density_ang3": -0.7, "gap's_further_change_eV": -0.005}, "bands": {"method": "Each method is a self-consistent run in VASP 6.6.1 (our patched build) on the structure above, with a Gaussian smearing of 0.08 eV and no spin–orbit coupling. Our own script unfolds its orbitals by projecting them on the host's Bloch states. A doped cell's band edge is where most of the weight of the host's edge state has gone, so the dopant's own states may lie in the gap beyond it. Where the dopant splits degenerate states, an edge or valley is the mean of those that fold onto one k-point of the cell. Changes are from the same cell with no dopant, and an edge's own shift is against the mean potential at the cores of the host's atoms beyond the dopant's neighbours. A share on an atom is that of the weight within all the atoms' spheres. Carriers count as free where over half of their orbital (or 35%, if that gives a whole number of them) lies on the host's few states nearest the edge, or nearly all on its nearest dozen, and the edge itself holds some. Two filled orbitals that share one such state evenly count as one. The plane waves reach 330 eV, with the PAW files As_GW, B_GW and Si_GW. The undoped host's Fermi surface for that many carriers comes from fine k-meshes of its primitive cell, in the same method, at 0 K, and gives the rigid bands' values. The unfolded band's shift and slope at 4 pairs of k-points then give the values with the dopant, and those with the same carriers in a uniform background in its place. Those points lie away from the array's Bragg planes, on HSE06's surface for the nearest of 0.5, 1, 2 or 3 carriers in the cell. An ordered array also slows an orbital just by mixing in the host's states that it folds nearby, as a random alloy wouldn't. So the slope is divided by that which the same mixture of up to 14 of the nearest would have in the rigid bands. The Fermi level and the edges keep the array's repulsion between those states, except among nearly level ones, whose mean is taken. The optical mass is ne²/ε₀ωp², with ωp unscreened, so a measured plasma edge lies lower by about √ε∞. It has no enhancement by phonons. None of these functionals has the carriers' dynamical screening, which narrows a real doped crystal's gap, and only the hybrid has part of their exchange. The array folds host states near the valence edge onto each other, and the dopant's self-consistent potential mixes them. The scattering potential is the root-mean-square matrix element between those that first become nearly level, about 0.52 eV from the edge and 0.93 Å⁻¹ apart, times the cell's volume. Where a second band is nearly level at the same wavevector, the mean includes the element with it too, which may be zero by symmetry. In the Born approximation the rate of scattering between them goes as its square. It isn't a mobility, and says nothing of scattering between other states. It's left out where the dopant mixes them strongly with further levels.", "known_error": "The masses missed our check against measured plasma energies: for 10 pairs of host and dopant, HSE06's median error was 32%, and the meta-GGAs' 19 to 34%. In HSE06, Mo in In₂O₃ got no mass, and counts as a miss. P in Ge was within 1%, Sn in In₂O₃ about 10% too light, C in GaAs 45% too heavy, and Nb in SrTiO₃ 65% too light. Two labs' masses for Al in ZnO themselves differ by a factor of 1.8. The rise of the absorption edge, or of the Fermi level over the valence edge, missed our check: for 10 donors in oxides and GaN, HSE06's was always above the measured one, by a median of 0.24 eV, or 82%, and the meta-GGAs' by 0.23 to 0.29 eV. It had the right order in 39 of the 41 pairs of one lab's samples that differ by over 0.05 eV. The gap's narrowing by carriers missed our check: for Si in β-Ga₂O₃ and Zn in GaAs, HSE06 gave only about 12% of that inferred from measurements, and the meta-GGAs about 5%. In our tests on F in ZnO and Al in Si, a cutoff of 620 eV with finer grids moved the meta-GGAs' change of gap, Fermi level and mass by at most 1%. For Al in 54 atoms of Si, a finer k-mesh moved HSE06's by 3%, 1% and under 1%. The array's shape matters. For 147 dopants in two shapes of cell, scaled to one concentration, r²SCAN's change of gap differed by a median of 0.012 eV (28% of it), and for one in ten by over 0.04 eV, or more than its own size. Between two shapes of cell, for 120 donors and acceptors in r²SCAN, the dopant's effect on the Fermi level differed by a median of 0.006 eV (2% of its depth), and for one in ten by over 0.04 eV (9%). Its effect on the mass differed by under 4% of the mass for nine in ten.", "HSE06, a screened hybrid": {"k_mesh": "3×3×3, through Γ", "spin": "It was run without spin.", "outcome": "Each dopant gives 1 free hole to the host's valence band, or 2.3×10²¹ cm⁻³.", "undoped_gap_eV": 1.82, "gap_change_eV": -0.15, "conduction_edge": {"shift_eV": 0.128, "weight_kept_percent": 99, "on_the_dopant_percent": 2.4}, "valence_edge": {"shift_eV": 0.278, "weight_kept_percent": 98, "on_the_dopant_percent": 4.3}, "free_holes": {"with_the_dopant": {"fermi_level_below_the_valence_edge_eV": 0.574, "fermi_level_below_the_conduction_edge_eV": 2.244, "optical_mass_in_electron_masses": 0.378, "unscreened_plasma_energy_eV": 2.89}, "undoped_in_a_uniform_background": {"gap_change_eV": -0.035, "fermi_level_below_the_valence_edge_eV": 0.612, "optical_mass_in_electron_masses": 0.371, "unscreened_plasma_energy_eV": 2.91}, "undoped_with_rigid_bands": {"fermi_level_below_the_valence_edge_eV": 0.592, "optical_mass_in_electron_masses": 0.377, "unscreened_plasma_energy_eV": 2.89, "states_at_the_fermi_level_per_eV_cm3": 6.4e+21}}, "band_at_the_fermi_surface": {"slope_over_the_undoped_band's": 1.0, "at_each_pair_of_k_points": [1.0, 1.0, 0.99, 0.99], "with_only_the_seven_nearest_put_down_to_the_array": 0.99, "with_the_array's_own_slowing": 0.96, "weight_kept_percent": 90, "on_the_dopant_percent": 5.8, "mostly_in_its_shell": "p", "on_the_replaced_atom_when_undoped_percent": 3.4}, "scattering_potential_for_holes_eV_ang3": 62.0, "notes": ["The dopant's effect on the Fermi level's depth is uncertain, as another method's note shows."]}, "r²SCAN, a meta-GGA": {"k_mesh": "6×6×6, shifted off Γ", "spin": "It was run without spin.", "outcome": "Each dopant gives 1 free hole to the host's valence band, or 2.3×10²¹ cm⁻³.", "undoped_gap_eV": 1.364, "gap_change_eV": -0.073, "conduction_edge": {"shift_eV": 0.121, "weight_kept_percent": 99, "on_the_dopant_percent": 2.3}, "valence_edge": {"shift_eV": 0.193, "weight_kept_percent": 97, "on_the_dopant_percent": 4.3}, "free_holes": {"with_the_dopant": {"fermi_level_below_the_valence_edge_eV": 0.556, "fermi_level_below_the_conduction_edge_eV": 1.848, "optical_mass_in_electron_masses": 0.386, "unscreened_plasma_energy_eV": 2.86}, "undoped_in_a_uniform_background": {"gap_change_eV": 0.038, "fermi_level_below_the_valence_edge_eV": 0.593, "optical_mass_in_electron_masses": 0.378, "unscreened_plasma_energy_eV": 2.89}, "undoped_with_rigid_bands": {"fermi_level_below_the_valence_edge_eV": 0.596, "optical_mass_in_electron_masses": 0.376, "unscreened_plasma_energy_eV": 2.89, "states_at_the_fermi_level_per_eV_cm3": 6.4e+21}, "rigid_bands'_change_with_spin_orbit_coupling": {"fermi_level's_depth_eV": 0.065, "optical_mass_percent": 6}}, "band_at_the_fermi_surface": {"slope_over_the_undoped_band's": 0.97, "at_each_pair_of_k_points": [0.98, 0.98, 0.97, 0.97], "with_only_the_seven_nearest_put_down_to_the_array": 0.97, "with_the_array's_own_slowing": 0.94, "weight_kept_percent": 90, "on_the_dopant_percent": 5.9, "mostly_in_its_shell": "p", "on_the_replaced_atom_when_undoped_percent": 3.5}, "scattering_potential_for_holes_eV_ang3": 57.0, "notes": ["The dopant's effect on the Fermi level's depth is uncertain, as another method's note shows."]}, "TASK, a meta-GGA made for band gaps": {"k_mesh": "6×6×6, shifted off Γ", "spin": "It was run without spin.", "outcome": "Each dopant gives 1 free hole to the host's valence band, or 2.3×10²¹ cm⁻³.", "undoped_gap_eV": 1.574, "gap_change_eV": -0.087, "conduction_edge": {"shift_eV": 0.117, "weight_kept_percent": 99, "on_the_dopant_percent": 2.3}, "valence_edge": {"shift_eV": 0.204, "weight_kept_percent": 98, "on_the_dopant_percent": 4.3}, "free_holes": {"with_the_dopant": {"fermi_level_below_the_valence_edge_eV": 0.627, "fermi_level_below_the_conduction_edge_eV": 2.114, "optical_mass_in_electron_masses": 0.347, "unscreened_plasma_energy_eV": 3.01}, "undoped_in_a_uniform_background": {"gap_change_eV": 0.039, "fermi_level_below_the_valence_edge_eV": 0.667, "optical_mass_in_electron_masses": 0.34, "unscreened_plasma_energy_eV": 3.04}, "undoped_with_rigid_bands": {"fermi_level_below_the_valence_edge_eV": 0.669, "optical_mass_in_electron_masses": 0.339, "unscreened_plasma_energy_eV": 3.05, "states_at_the_fermi_level_per_eV_cm3": 5.8e+21}}, "band_at_the_fermi_surface": {"slope_over_the_undoped_band's": 0.98, "at_each_pair_of_k_points": [0.98, 0.98, 0.98, 0.98], "with_only_the_seven_nearest_put_down_to_the_array": 0.97, "with_the_array's_own_slowing": 0.94, "weight_kept_percent": 91, "on_the_dopant_percent": 5.9, "mostly_in_its_shell": "p", "on_the_replaced_atom_when_undoped_percent": 3.6}, "scattering_potential_for_holes_eV_ang3": 62.0, "notes": ["The dopant's effect on the Fermi level's depth is uncertain. Against the uniform background it's -0.04 eV by the sampled k-points, but -0.08 eV by the two cells' own k-meshes, of a depth of 0.63 eV."]}, "LAK, a meta-GGA made for gaps and bonding": {"k_mesh": "6×6×6, shifted off Γ", "spin": "It was run without spin.", "outcome": "Each dopant gives 1 free hole to the host's valence band, or 2.3×10²¹ cm⁻³.", "undoped_gap_eV": 1.714, "gap_change_eV": -0.075, "conduction_edge": {"shift_eV": 0.126, "weight_kept_percent": 99, "on_the_dopant_percent": 2.4}, "valence_edge": {"shift_eV": 0.202, "weight_kept_percent": 97, "on_the_dopant_percent": 4.4}, "free_holes": {"with_the_dopant": {"fermi_level_below_the_valence_edge_eV": 0.551, "fermi_level_below_the_conduction_edge_eV": 2.189, "optical_mass_in_electron_masses": 0.394, "unscreened_plasma_energy_eV": 2.83}, "undoped_in_a_uniform_background": {"gap_change_eV": 0.036, "fermi_level_below_the_valence_edge_eV": 0.587, "optical_mass_in_electron_masses": 0.386, "unscreened_plasma_energy_eV": 2.85}, "undoped_with_rigid_bands": {"fermi_level_below_the_valence_edge_eV": 0.59, "optical_mass_in_electron_masses": 0.384, "unscreened_plasma_energy_eV": 2.86, "states_at_the_fermi_level_per_eV_cm3": 6.5e+21}}, "band_at_the_fermi_surface": {"slope_over_the_undoped_band's": 0.98, "at_each_pair_of_k_points": [0.98, 0.98, 0.98, 0.98], "with_only_the_seven_nearest_put_down_to_the_array": 0.97, "with_the_array's_own_slowing": 0.94, "weight_kept_percent": 90, "on_the_dopant_percent": 6.0, "mostly_in_its_shell": "p", "on_the_replaced_atom_when_undoped_percent": 3.4}, "scattering_potential_for_holes_eV_ang3": 59.0, "notes": ["The dopant's effect on the Fermi level's depth is uncertain. Against the uniform background it's -0.04 eV by the sampled k-points, but -0.07 eV by the two cells' own k-meshes, of a depth of 0.55 eV."]}, "agreement": "The methods agree on the number of free carriers. At the undoped lattice the gap narrows in HSE06, r²SCAN, TASK and LAK. Against the rigid bands', the optical mass changes by no more than 8% in HSE06, r²SCAN, TASK and LAK."}, "run_times": ["PBEsol relaxation of a doped cell in VASP, 6 runs (64 atoms): 195 to 304 s each on 8 vCPUs (AMD EPYC, Intel Xeon).", "r²SCAN relaxation of a doped cell in VASP (64 atoms): 311 s on 16 vCPUs (Intel Xeon).", "r²SCAN relaxation of a doped cell in VASP (64 atoms): 565 s on 32 vCPUs (Intel Xeon).", "r²SCAN relaxation of a doped cell in VASP (32 atoms): 108 s on 8 vCPUs (AMD EPYC).", "r²SCAN bands of the doped cell in VASP (32 atoms): 191 s on 8 vCPUs (Intel Xeon).", "r²SCAN stress of the doped cell in VASP (32 atoms): 252 s on 8 vCPUs (Intel Xeon).", "r²SCAN stress of the undoped cell in VASP (32 atoms): 250 s on 8 vCPUs (AMD EPYC).", "r²SCAN bands of the undoped cell in VASP (32 atoms): 240 s on 8 vCPUs (AMD EPYC).", "r²SCAN bands of the undoped cell with carriers in a uniform background in VASP (32 atoms): 227 s on 8 vCPUs (AMD EPYC).", "TASK bands of the doped cell in VASP (32 atoms): 216 s on 8 vCPUs (AMD EPYC).", "TASK bands of the undoped cell in VASP (32 atoms): 150 s on 8 vCPUs (AMD EPYC).", "TASK bands of the undoped cell with carriers in a uniform background in VASP (32 atoms): 160 s on 8 vCPUs (AMD EPYC).", "LAK bands of the doped cell in VASP (32 atoms): 307 s on 8 vCPUs (AMD EPYC).", "LAK bands of the undoped cell in VASP (32 atoms): 317 s on 8 vCPUs (AMD EPYC).", "LAK bands of the undoped cell with carriers in a uniform background in VASP (32 atoms): 230 s on 8 vCPUs (AMD EPYC).", "HSE06 bands of the doped cell in VASP (32 atoms): 585 s on 32 vCPUs (AMD EPYC).", "HSE06 bands of the undoped cell in VASP (32 atoms): 444 s on 32 vCPUs (AMD EPYC).", "HSE06 bands of the undoped cell with carriers in a uniform background in VASP (32 atoms): 646 s on 32 vCPUs (Intel Xeon)."]}